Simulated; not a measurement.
{"formula": "Fe3AsN", "space_group": "I4/mcm", "property": "magnetic ground state among collinear orders", "method": {"name": "r²SCAN", "program": "dft", "known_error": "On metals of V to Ni other than oxides and halides in our tests, it told rightly whether a magnet has a net moment or is an antiferromagnet in 82 of 96, made strong magnets' net moments 14% too large on average, and gave moments to 13 of 22 that have no magnetic order. Its competing phases and elements may have used any of our builds. Put on one zero, their energies agreed within 0.13 meV per atom in nine of ten, but about one magnetic run in fifty ended in another state."}, "notes": ["The moments are spins alone, and a site's is that within a sphere whose radius is about 0.4 of its atom's shortest bond.", "A label such as Fe1 counts that element's sites, in the structure's order.", "Plain r²SCAN's moments in the antiferromagnetic metals that we tested were about right where the measured ones are large, but 1 to 2 μB too high where those are about 2 μB or less. Plain r²SCAN also gives moments, small or large, to many metals that have no magnetic order."], "caution": "Some of these results are doubtful; see the notes after them.", "structure": {"cell": {"a": 5.417, "c": 8.115}, "sites": [["Fe", "4a", 0, 0, 0.25], ["Fe", "8h", 0.1771, 0.6771, 0], ["As", "4b", 0, 0.5, 0.25], ["N", "4c", 0, 0, 0]], "relaxed_in": "r²SCAN", "starting_structure": "a calculated one from the Alexandria database"}, "values": {"magnetic_order": "antiferromagnetic", "kind_of_order_is_decided_in_this_method": true, "net_moment_μB_per_formula_unit": 0.0, "site_moments_μB": {"Fe1": [2.59, -2.59], "Fe2": [2.77, -2.77], "N": [0.16, -0.16, 0.06, -0.06]}, "list_of_orders": [{"order": "the ground state's order (spins opposed in none of the Fe2–Fe2 pairs at 2.71 Å, none at 2.82 Å, half of the Fe1–Fe2 pairs at 2.85 Å, all of the Fe1–Fe1 pairs at 3.83 Å, none of the Fe2–Fe2 pairs at 3.99 Å and none of the Fe1–Fe1 pairs at 4.06 Å)", "energy_meV_per_magnetic_atom": -108}, {"order": "spins opposed in none of the Fe2–Fe2 pairs at 2.71 Å, none at 2.82 Å, half of the Fe1–Fe2 pairs at 2.85 Å, none of the Fe1–Fe1 pairs at 3.83 Å, none of the Fe2–Fe2 pairs at 3.99 Å and all of the Fe1–Fe1 pairs at 4.06 Å", "energy_meV_per_magnetic_atom": -96}, {"order": "spins opposed in none of the Fe2–Fe2 pairs at 2.71 Å, all at 2.82 Å, half of the Fe1–Fe2 pairs at 2.85 Å, none of the Fe1–Fe1 pairs at 3.83 Å, none of the Fe2–Fe2 pairs at 3.99 Å and all of the Fe1–Fe1 pairs at 4.06 Å", "energy_meV_per_magnetic_atom": -69}, {"order": "parallel spins", "energy_meV_per_magnetic_atom": 0}, {"order": "spins opposed in all of the Fe2–Fe2 pairs at 2.71 Å, half at 2.82 Å, half of the Fe1–Fe2 pairs at 2.85 Å, all of the Fe1–Fe1 pairs at 3.83 Å, all of the Fe2–Fe2 pairs at 3.99 Å and all of the Fe1–Fe1 pairs at 4.06 Å", "energy_meV_per_magnetic_atom": 44}]}, "ground_state": {"method": "r²SCAN", "program": "dft", "energy_above_hull_meV_per_atom": 107}, "notes_on_the_results": {"notes": ["By their coarse meshes of k-points, the list's energies can be several meV off.", "Spins are parallel out to 2.82 Å, and opposed in half of the Fe1–Fe2 pairs at 2.85 Å and in all of the Fe1–Fe1 pairs at 3.83 Å. The pairs that N bridges at over 140° are Fe–N–Fe at 3.99 Å (180°) and 4.06 Å (180°), all parallel.", "This is the lowest state found from 34 collinear starts. The list's distances and energies, per Fe, are from rougher runs with fewer k-points, on one structure close to the final one. With the two compared states relaxed and with the full k-points, this state lies 86 meV per Fe below parallel spins. The list leaves out further states, from −62 up.", "In its magnetic order, a distortion shifts atoms by up to 0.03 Å, which is averaged out in the structure that is given. Before that averaging, Fe1 has 2 N at 1.99 and 2.06 Å."]}}